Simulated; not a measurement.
{"material": "amorphous Ge₁₁Sb₁₀Te₇₉", "nominal_atomic_percent": {"Ge": 11.0, "Sb": 10.0, "Te": 79.0}, "how_its_cells_were_made": "A learned potential (a NEP) cooled 6 melts of about 100 atoms (starting temperature 1200 K) at 0.7 K/ps, under 0.3 GPa, and another, PET-MAD, annealed them. VASP, in r²SCAN+rVV10 without spin, then relaxed each glass's atoms and volume at 0 K. The melts were cooled under a load, which was chosen to bring six trial glasses near their measured densities. So fast a quench leaves more disorder than a real glass has, and the composition may really crystallise or unmix.", "cell": "Number 5 of 6. One cell's values scatter about the glass's.", "atoms_in_the_cell": {"Ge": 11, "Sb": 10, "Te": 79}, "structure": {"method": "A learned potential's quench, last relaxed in r²SCAN+rVV10 by our DFT code.", "cubic_cell_side_angstrom": 15.325, "positions_angstrom": {"Ge": [[13.29, 1.28, 2.39], [9.38, 13.49, 8.32], [2.46, 11.94, 7.08], [4.54, 10.33, 14.16], [0.08, 7.57, 10.25], [7.35, 5.48, 8.02], [12.4, 11.34, 0.92], [9.89, 6.88, 5.41], [5.72, 5.76, 11.24], [6.28, 10.26, 0.72], [0.94, 3.96, 8.95]], "Sb": [[6.32, 6.57, 14.84], [2.51, 9.44, 2.2], [4.82, 12.59, 3.6], [12.61, 13.35, 3.91], [7.98, 0.3, 10.87], [14.81, 14.61, 14.93], [12.63, 8.48, 3.82], [1.62, 5.34, 2.89], [10.73, 1.33, 5.57], [6.25, 2.63, 5.73]], "Te": [[10.58, 10.39, 2.72], [6.14, 12.36, 6.12], [3.88, 1.69, 4.4], [13.78, 1.95, 15.23], [11.57, 7.88, 10.15], [7.51, 12.56, 1.23], [13.95, 9.38, 11.48], [7.59, 4.22, 10.25], [2.18, 0.52, 14.26], [8.14, 8.44, 0.77], [0.53, 7.98, 7.7], [10.25, 11.21, 7.38], [7.72, 8.31, 5.54], [3.91, 9.65, 10.04], [1.84, 3.89, 5.3], [1.03, 1.0, 11.36], [5.22, 9.78, 3.14], [10.61, 6.49, 2.98], [5.05, 4.97, 6.83], [7.45, 12.97, 9.98], [11.92, 8.02, 6.51], [15.17, 14.88, 2.78], [4.09, 12.17, 11.22], [2.1, 12.25, 4.51], [1.37, 12.83, 11.86], [0.77, 10.77, 8.75], [12.8, 14.93, 6.24], [13.48, 11.52, 7.96], [3.5, 8.02, 15.24], [11.81, 13.45, 14.86], [14.34, 5.16, 10.48], [11.34, 11.95, 12.18], [9.38, 4.6, 6.62], [11.98, 9.15, 14.88], [0.68, 10.52, 13.23], [3.68, 6.24, 9.55], [7.4, 0.39, 2.84], [8.41, 15.21, 13.64], [8.67, 4.55, 15.0], [4.52, 4.42, 13.14], [7.18, 4.9, 3.6], [10.81, 2.09, 8.42], [10.29, 5.68, 12.94], [8.48, 14.88, 6.25], [2.02, 3.08, 0.01], [4.55, 10.34, 7.15], [11.04, 3.05, 11.88], [5.64, 13.74, 14.85], [12.15, 5.37, 15.12], [6.66, 2.59, 13.55], [7.6, 8.07, 8.3], [14.09, 14.83, 12.05], [2.06, 7.68, 4.36], [10.93, 0.16, 2.55], [1.66, 0.69, 6.88], [2.41, 7.69, 11.67], [10.06, 10.17, 10.16], [14.03, 5.37, 2.86], [0.55, 4.1, 13.01], [14.57, 6.3, 14.15], [9.69, 10.27, 13.8], [14.83, 11.19, 1.86], [10.97, 1.43, 14.03], [8.68, 2.88, 2.43], [4.18, 2.11, 9.79], [5.07, 5.33, 1.96], [5.2, 0.6, 11.9], [15.01, 1.47, 8.76], [14.94, 8.5, 0.98], [4.86, 0.72, 1.87], [15.09, 5.16, 6.83], [6.98, 7.84, 12.07], [14.04, 11.08, 5.25], [13.43, 3.07, 4.3], [3.34, 12.3, 0.33], [11.03, 14.97, 9.79], [6.07, 0.92, 8.05], [9.78, 12.43, 4.47], [2.97, 14.13, 8.41]]}}, "density": {"method": "The volume that VASP's r²SCAN+rVV10 gave after the learned potential's quench.", "known_error": "It was about 4% under the measured density in 32 chalcogenide glasses and films.", "g_per_cm3": 5.58}, "thermal_conductivity": {"method": "Calculated by the harmonic theory of Allen and Feldman, in r²SCAN+rVV10 without spin, by our plane-wave PAW DFT code. That relaxed the cell's atoms again at its volume, to 0.003 eV/Å, and found its force constants by perturbation theory, at 300 eV and Γ. They were interpolated to 4×4×4 wavevectors, with the long-ranged forces of the Born charges. A mode's diffusivity sums its couplings to the others by the heat flux, and we gave that sum's delta function a Gaussian's standard deviation of 0.26 meV, which is four spacings of the lower half of the modes. The modes have Bose–Einstein statistics, and the structure is frozen at every temperature. Anharmonicity, the long free paths of sound waves, any electrons' heat and a film's interfaces are left out.", "known_error": "It usually reads low, and it failed its check on changes. For about 35 chalcogenide glasses and films at room temperature, it gave a median of about 0.75 of the measured value, and 0.6 to 1.15 for eight in ten. Most bulk selenides read about 0.7, as did Ge₂Sb₂Te₅, the best-measured film, while one laboratory's films and two Te-rich glasses mostly read high. It followed the changes among bulk Ge–Ga–Se glasses, but among like tellurides it did worse than assuming none. Other temperatures are unchecked, and many such glasses soften or crystallise below 600 K.", "at_300_k_w_per_m_k": 0.135, "along_x_y_and_z_at_300_k_w_per_m_k": [0.119, 0.145, 0.139], "by_temperature_w_per_m_k": {"100 K": 0.127, "150 K": 0.132, "200 K": 0.133, "250 K": 0.134, "300 K": 0.135, "400 K": 0.135, "500 K": 0.135, "600 K": 0.135}}, "dielectric_response": {"method": "Perturbation theory in r²SCAN+rVV10 by our DFT code, on one shifted k-point, with the ions' part from the harmonic modes at Γ. One soft mode can dominate that part in a cell.", "known_error": "These weren't checked against measurements, and defect levels in a quenched cell's gap can inflate them. In 99 chalcogenide cells the electronic constant was a median 6% above that of a method in VASP, and the static one 9%. In this cell, the program warned that the k-points may be too few for this response.", "electronic_dielectric_constant": 17.9, "static_dielectric_constant": 45.5, "mean_born_charges_e": {"Ge": 1.99, "Sb": 3.57, "Te": -0.73}}, "run_times": ["r²SCAN+rVV10 relaxation, perturbation theory with a field and Allen–Feldman sums in our DFT code (100 atoms): 3,610 s on 16 vCPUs (AMD EPYC)."]}